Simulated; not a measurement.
{"formula": "Ca5CuO6", "space_group": "C2/m", "property": "band gap and magnetic moments under pressure", "method": {"name": "r²SCAN, from cells of slightly less and more volume with the shape and atoms relaxed, at 0 K", "program": "dft", "known_error": "In our tests of r²SCAN on nine mostly stiff crystals without moments, the gap's dE/d ln V was on average 1.0 eV from the measured one and its dE/dP 7 meV per GPa, though a soft crystal's error per GPa can be many times that, and those tests say nothing of a magnet's slopes."}, "notes": ["The remaining notes are on the crystal's structure and ground state.", "r²SCAN can choose the wrong magnetic order, or give one to a crystal that really has none."], "caution": "Some of these results are doubtful; see the notes after them.", "structure": {"cell": {"a": 5.713, "b": 10.109, "c": 5.704, "beta": 107.64}, "sites": [["Ca", "2a", 0, 0, 0], ["Ca", "4g", 0, 0.3359, 0], ["Ca", "4h", 0, 0.1698, 0.5], ["Cu", "2d", 0, 0.5, 0.5], ["O", "4i", 0.2747, 0, 0.7223], ["O", "8j", 0.2428, 0.1662, 0.2427]], "relaxed_in": "r²SCAN", "starting_structure": "a calculated one from the Alexandria database"}, "values": {"gap_slope_with_pressure_meV_per_GPa": -3.3, "gap_slope_with_log_volume_eV": 0.38, "least_direct_gap_slope_with_log_volume_eV": 0.5, "log_moment_slope_with_log_volume": 0.05, "hydrostatic_bulk_modulus_GPa": 117}, "ground_state": {"method": "r²SCAN", "program": "dft", "energy_above_hull_meV_per_atom": 94, "band_gap_eV": 0.9, "magnetic_order": "antiferromagnetic", "kind_of_order_is_decided_in_this_method": false}, "notes_on_the_results": {"notes": ["With 2% less and more volume (steps of 0.02 in ln V), and the shape and atoms relaxed, in the same magnetic order, the pressure changes by +2.46 and −2.24 GPa, which is a bulk modulus of 117 GPa. Each 1% of volume changes a by 0.29%, b by 0.38% and c by 0.29%, and the angles too.", "The r²SCAN gap changes by −9 meV when squeezed and by +6 meV when stretched, so dE/d ln V is 0.38 eV and dE/dP is −3.3 meV per GPa.", "The least direct gap changes by −11 meV when squeezed and by +9 meV when stretched, so its dE/d ln V is 0.50 eV and its dE/dP is −4.2 meV per GPa.", "The integral of the spin density's size, which is 0.09 μB per atom, changes by −0.10% when squeezed and by +0.10% when stretched, so d ln m/d ln V is 0.05.", "Its elastic constants didn't settle whether the structure is mechanically stable, and these results are for it with its symmetry kept.", "A slope of under 1 eV in the volume is within the method's error, so even its sign is unsure.", "The remaining notes are on the crystal's structure and ground state.", "The magnetic order is undecided, since the lowest states are too close to rank with confidence.", "The gap depends on the order: in r²SCAN and on the same k-points, another state, with a net moment of 1.0 μB per formula unit, has a gap that is 0.10 eV narrower.", "Without a U, the gap in r²SCAN of a compound with moments on an open d shell can be several times too narrow."]}, "run_times": {"this_property": ["r²SCAN relaxation in a fixed cell, 7 runs (24 atoms, 147 k-points, spin-polarised): from 24 s (1 step) to 78 s (4 steps) on 16 vCPUs, summing to 5.3 min.", "r²SCAN single point with band energies, 3 runs (24 atoms, 147 k-points, bands at 26 k-points, spin-polarised): 23 to 28 s each on 16 vCPUs (AMD EPYC), summing to 76 s.", "Together these used 1.8 vCPU-hours."]}}